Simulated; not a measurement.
{"formula": "NaB6C6N12H30I", "space_group": "R-3", "property": "refractive index and optical absorption", "method": {"name": "r²SCAN+rVV10 by independent particles, moved to HSE06's gap, without excitons, local fields, phonons or spin–orbit coupling", "program": "dft", "known_error": "In our tests on three crystals of molecules or rare-gas atoms the refractive index was 6 to 9% too high, partly because their relaxed cells are denser than the measured ones."}, "notes": ["Local fields, which are strong in a molecule or a molecular ion, would lower the index most along its bonds, and can halve the birefringence. If p, d or f levels of I form a band edge, spin–orbit coupling mixes them, which can brighten a weak or forbidden transition, though not one that parity forbids, and can shrink the spread between polarisations.", "The onsets rest on HSE06's gap, which is too narrow in such crystals, and leave out excitons, which lower a real edge and so take back much of that error, or reverse it. In our two tests, that gap lay 0.3 and 0.4 eV above the measured edge of absorption.", "Coordinates of k are in the reciprocal axes of the conventional cell.", "The remaining notes are on the crystal's structure and ground state.", "In a crystal of molecules, the gap in r²SCAN+rVV10 was typically 35 to 45% narrower than by G₀W₀ in our tests.", "With spin–orbit coupling a gap in r²SCAN+rVV10 is usually too narrow, so it needn't be nearer the real one than the gap without."], "caution": "Some of these results are doubtful; see the notes after them.", "values": {"refractive_index_at_long_wavelengths": 1.63, "electronic_permittivity": 2.64, "refractive_index_at_589_nm": 1.65, "refractive_index_at_589_nm_by_polarisation": {"across c": 1.59, "along c": 1.75}, "birefringence_at_long_wavelengths": 0.148, "birefringence_at_589_nm": 0.158, "abbe_number": 42, "onset_of_direct_absorption_at_1_per_μm_eV": 5.62, "onset_above_band_gap_eV": 0.27, "onset_of_direct_absorption_at_10_per_μm_eV": 5.96, "direct_absorption_at_589_nm_per_μm": 0, "efficiency_of_an_ideal_solar_cell_0.5_μm_thick_by_direct_absorption_percent": 0.0}, "structure": {"cell": {"a": 10.873, "c": 16.322}, "sites": [["Na", "3a", 0, 0, 0], ["B", "18f", 0.0613, 0.2524, 0.2431], ["C", "18f", -0.002, 0.1963, 0.1555], ["N", "18f", 0.0097, 0.2993, 0.6024], ["N", "18f", 0.0436, 0.8486, 0.9094], ["H", "18f", -0.0054, 0.8438, 0.7081], ["H", "18f", 0.0076, 0.2686, 0.6617], ["H", "18f", 0.0136, 0.7514, 0.0679], ["H", "18f", 0.0411, 0.2414, 0.5675], ["H", "18f", 0.0348, 0.5565, 0.9055], ["I", "3b", 0, 0, 0.5]], "relaxed_in": "r²SCAN+rVV10", "starting_structure": "a measured one from the Crystallography Open Database"}, "ground_state": {"method": "r²SCAN+rVV10", "program": "dft", "energy_above_hull_meV_per_atom": 295, "magnetic_order": "none"}, "notes_on_the_results": {"notes": ["Every transition is moved up by 0.87 eV, which makes the least direct gap 5.35 eV, as in HSE06. That is also its band gap.", "The transition across r²SCAN+rVV10's least direct gap, at the zone-boundary point k = (0, 0, 1.5), is forbidden or nearly so: its Kane energy 2|p|²/m is under 0.01 eV. The first transition at that point whose mean Kane energy is 1 eV or more lies 1.15 eV higher.", "Some polarisation reaches 1 per μm at 5.60 eV, and at 5.69 eV all of them do, a spread of 0.10 eV. By axis, it is first reached at 5.69 eV across c and 5.60 eV along c.", "Up to 12 eV, the mean ε₂, smoothed by 0.1 eV, has peaks of 0.83 at 6.2 eV and 5.8 at 8.3 eV.", "Spin–orbit coupling, which is left out, narrows the least direct gap by 0.21 eV, and may move the onsets by as much.", "The remaining notes are on the crystal's structure and ground state.", "Its volume ends 7% smaller than in the measured structure from which it began. The calculation leaves out thermal and zero-point expansion."]}, "run_times": {"this_property": ["HSE06 single point with band energies (56 atoms, 3×3×3 k-mesh, bands at 3 k-points): 30 s on 16 vCPUs (AMD EPYC).", "r²SCAN+rVV10 single point with independent-particle optics (56 atoms, 32 k-points, 214 bands, k·p interpolation between the k-points): 24 s on 16 vCPUs (AMD EPYC).", "r²SCAN+rVV10 single point with independent-particle optics (56 atoms, 32 k-points, 1 k-point for the optics, 85 empty bands): 12 s on 16 vCPUs (AMD EPYC).", "Together these used 18 vCPU-minutes."]}}